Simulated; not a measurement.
{"material": "amorphous SiO₂/largely crystalline HfO₂ with an oxide layer of 75% Dy and 25% Gd", "family": "dipole layers between amorphous silica and largely crystalline hafnia", "design": {"dopant": "Gd", "codopant": "Dy", "share": 75}, "added_cations_1e14_per_cm2": {"Dy": 5.44, "Gd": 1.81}, "method": "Learned potentials made this structure. NEP89 quenched the two films, and PET-MAD relaxed them, and then, with every mass set to 25 u, melted the middle of the stack at 5000 K, held it at 3200 K for 4.5 ps, cooled it to 1400 K in 9 ps and then to 100 K, and relaxed it. r²SCAN in VASP at 420 eV (PAW, Γ point, dipole correction) then relaxed it for up to 12 steps, towards 0.12 eV/Å. Atoms tagged 0 stayed where the potentials put them, and those tagged 2 moved as one body. A threshold shift is the vacuum step of a blank, which is the same stack with a layer of HfO₂, less this stack's. The learned potential is poor for open 4f shells, so it melted Y in place of Dy, and only the DFT relaxation tells the two apart. There Dy is trivalent, with its 4f electrons held in the core, so their levels are left out of the gap. The learned potential is poor for open 4f shells, so it melted Y in place of Gd, and only the DFT relaxation tells the two apart. There Gd is trivalent, with its 4f electrons held in the core, so their levels are left out of the gap. Our DFT code has no PAW file of Eu, Gd or Yb with 4f in the core, so VASP calculated these cells. The undoped ones are our DFT code's.", "check_against_measurements": "This method missed its check: for six elements, differences between mean shifts were 0.32 V off, where 0.25 was allowed and predicting no change gives 0.44. That supports a large change's direction, and not its size. The other quantities are unchecked. Measured with Dy alone, in other stacks: about −0.25 V from a 1 nm cap, of which an unknown share reached the interface (Van Elshocht et al., Journal of Vacuum Science and Technology B 27, 209, 2009). Measured with Gd alone, in other stacks: about −0.35 V from a cap of unknown dose, though +0.11 V without the gate's silicon overlayer (Caraveo-Frescas et al., Applied Physics Letters, 2012).", "limits": "There is no silicon channel, gate metal or fixed charge, and the layer was put at the interface by hand. The potentials have no explicit long-range electrostatics. PET-MAD's energies favour large dipoles more than r²SCAN's do, so it probably exaggerates differences between layers. The slab's free faces can set its gap. The melt's height is fixed by an assumed volume for each oxide, which the added thickness mostly repeats.", "note": "This is one small glass. Its step scatters from glass to glass by 0.6 to 1.2 V, depending on the layer, so only the mean of many is a prediction. A state's shares are of its weight inside VASP's PAW spheres, and another division would give other shares.", "caution": "Some of these results are doubtful; see the notes after them.", "zero_of_the_shifts": "The blank only adds HfO₂ to HfO₂, which should shift nothing, yet its vacuum step lies 0.26 ± 0.05 V from that of the stack with no layer, for an unknown cause. So the zero of these shifts is unsure by about that much, and those from the blank were mostly more negative than the measured ones.", "threshold_shift_of_all_cells_V": {"mean": -0.451, "standard_error": 0.075, "cells": 128, "mean_from_the_stack_with_no_layer": -0.186}, "r2SCAN": {"vacuum_step_hafnia_less_silica_eV": -0.732, "slab_gap_eV": 4.02, "highest_filled_state_shares": {"Si": 0.0, "O": 0.93, "Hf": 0.04, "Gd": 0.0, "Dy": 0.03}, "lowest_empty_state_shares": {"Si": 0.02, "O": 0.15, "Hf": 0.76, "Gd": 0.01, "Dy": 0.06}, "threshold_shift_V": -1.185, "largest_force_left_eV_per_angstrom": 0.098, "dopants": {"Dy": {"effective_coordination_number": 5.29, "oxygen_bond_angstrom": 2.272, "share_of_its_oxygens_on_Si": 0.32, "share_of_its_oxygens_on_Hf": 0.76}, "Gd": {"effective_coordination_number": 5.39, "oxygen_bond_angstrom": 2.312, "share_of_its_oxygens_on_Si": 0.42, "share_of_its_oxygens_on_Hf": 0.75}}, "Si_O_Si_bridges": 42, "oxygens_on_one_Si": 12, "O_O_bonds": 0}, "structure_from_the_learned_potentials": {"cell_angstrom": [10.5, 10.5, 29.0], "elements": "Si Si O O Si O Si O O O O O Si O O O Si O O O O Si O O Si O O O O O Si O O O O O O Si O O Si O O O Si O O O O O O Si O Si O O O Si O Si Si O Si Si Si Si Si O Si O Si O O O O Hf O Hf O O Hf O O Hf Hf Hf O Hf Hf O Hf O O O O O O O O Hf Hf O O O Hf Hf O Hf O O O O O Hf O O Hf Hf O O O Hf O O O O O Hf O O O Hf Hf O O O O Hf Hf Hf O O O O O O O Gd Dy O Gd Dy O Dy O O O Dy O O Dy O O Dy", "tags": "11101100101010010100111100111001100011101110011100100000011110100000011022212222111112112111122221212221221222112112221111211121112221221121212111111111111111111111", "positions_angstrom": [[10.008, 8.026, 11.446], [8.305, 6.136, 12.754], [9.573, 7.394, 10.008], [8.092, 8.083, 7.705], [0.135, 2.639, 9.071], [10.115, 9.658, 17.799], [3.524, 4.917, 7.73], [3.116, 3.634, 6.786], [1.943, 10.091, 10.278], [4.098, 6.416, 5.239], [4.544, 3.006, 11.221], [0.769, 2.7, 5.809], [0.61, 0.225, 10.964], [2.774, 8.664, 6.209], [2.64, 6.227, 7.371], [6.83, 1.592, 10.088], [5.498, 5.743, 5.871], [10.309, 3.747, 10.268], [1.29, 6.825, 5.283], [4.812, 10.078, 5.803], [3.86, 8.31, 10.252], [4.546, 4.464, 10.436], [8.795, 7.66, 12.479], [4.462, 0.32, 10.725], [6.309, 0.128, 5.997], [5.06, 5.32, 7.377], [5.618, 8.042, 12.223], [4.383, 5.827, 11.339], [3.396, 4.557, 9.301], [6.863, 2.955, 7.44], [2.055, 2.389, 6.766], [4.93, 2.036, 8.76], [1.054, 0.624, 12.481], [10.346, 6.828, 7.624], [1.585, 2.335, 8.324], [8.13, 5.674, 8.718], [9.966, 9.613, 11.165], [7.876, 2.006, 13.549], [6.915, 0.762, 13.122], [6.619, 6.899, 5.815], [9.93, 3.663, 11.878], [10.422, 1.282, 9.943], [6.134, 7.06, 9.818], [3.594, 10.123, 8.238], [2.75, 7.057, 5.978], [7.495, 5.589, 11.459], [6.016, 4.448, 9.754], [9.218, 1.668, 14.456], [6.418, 1.572, 5.238], [9.166, 7.465, 5.383], [7.014, 2.986, 14.538], [3.431, 10.082, 6.631], [10.021, 4.987, 5.872], [7.791, 7.989, 6.097], [2.642, 0.963, 6.268], [6.151, 4.342, 5.263], [6.517, 0.387, 7.582], [4.98, 7.341, 10.938], [0.884, 7.598, 12.167], [3.469, 9.832, 9.827], [5.142, 1.747, 10.333], [9.66, 3.036, 7.793], [7.019, 5.692, 9.908], [9.029, 7.041, 8.544], [10.364, 6.546, 6.013], [6.956, 3.012, 5.807], [6.589, 1.735, 8.467], [8.534, 3.008, 5.41], [9.867, 3.431, 6.218], [9.681, 5.172, 12.58], [8.517, 10.019, 17.658], [7.341, 9.453, 5.544], [6.024, 7.397, 23.756], [8.416, 9.146, 21.749], [3.216, 0.396, 23.704], [0.73, 1.774, 14.213], [5.694, 2.147, 21.945], [9.833, 0.393, 22.234], [6.023, 0.397, 23.757], [3.166, 9.148, 21.747], [3.138, 6.788, 16.378], [9.388, 4.92, 17.606], [4.414, 4.097, 20.003], [3.954, 2.134, 19.12], [0.34, 2.11, 19.381], [7.167, 9.146, 23.334], [2.888, 4.818, 15.174], [7.581, 1.95, 19.751], [4.582, 7.397, 22.23], [4.499, 7.513, 20.18], [3.545, 9.223, 19.228], [1.835, 10.431, 19.079], [1.869, 7.244, 14.868], [5.694, 5.646, 21.944], [3.166, 2.148, 21.747], [0.774, 0.393, 23.76], [3.166, 5.65, 21.747], [4.284, 3.515, 17.29], [8.464, 3.898, 23.708], [8.903, 5.423, 19.381], [1.919, 5.644, 23.335], [6.023, 3.898, 23.758], [0.444, 9.145, 21.947], [7.383, 3.99, 19.767], [7.168, 5.646, 23.335], [1.919, 2.144, 23.334], [2.066, 5.722, 17.792], [7.168, 2.146, 23.335], [0.774, 3.895, 23.762], [3.214, 3.896, 23.703], [9.627, 7.413, 20.005], [2.131, 3.006, 19.098], [8.415, 2.148, 21.75], [5.858, 4.588, 18.491], [8.974, 2.254, 18.479], [3.215, 7.397, 23.706], [9.831, 7.394, 22.235], [4.582, 3.898, 22.23], [1.98, 7.782, 19.63], [10.093, 3.867, 20.17], [0.915, 10.282, 15.078], [3.127, 5.981, 19.538], [0.443, 5.644, 21.948], [0.788, 3.291, 12.707], [3.73, 0.795, 17.535], [7.725, 10.398, 19.118], [0.443, 2.145, 21.95], [5.717, 9.631, 13.407], [4.508, 6.119, 18.131], [0.25, 3.736, 15.286], [0.775, 7.394, 23.759], [1.92, 9.143, 23.334], [9.831, 3.894, 22.235], [7.11, 6.322, 18.816], [8.464, 7.397, 23.709], [8.465, 0.395, 23.707], [4.424, 0.401, 20.138], [0.364, 9.05, 19.588], [4.583, 0.398, 22.232], [1.84, 0.215, 16.827], [5.694, 9.147, 21.944], [10.067, 0.401, 20.216], [8.415, 5.649, 21.75], [0.655, 1.766, 17.402], [2.316, 1.841, 15.442], [4.95, 6.411, 15.551], [3.855, 9.918, 13.677], [8.732, 3.163, 16.355], [6.96, 6.977, 16.097], [7.933, 0.634, 16.648], [1.889, 9.058, 13.589], [5.781, 0.025, 16.849], [7.801, 8.571, 17.423], [6.848, 8.332, 19.608], [5.322, 9.071, 18.289], [2.841, 8.736, 17.149], [7.703, 6.062, 14.221], [1.966, 3.624, 16.841], [8.614, 2.767, 12.235], [5.974, 2.173, 18.619], [5.122, 4.186, 15.31], [6.777, 4.582, 16.688], [6.162, 9.062, 15.209], [1.131, 5.331, 13.978]]}, "structure_after_r2SCAN": {"cell_angstrom": [10.5, 10.5, 29.0], "elements": "Si Si O O Si O Si O O O O O Si O O O Si O O O O Si O O Si O O O O O Si O O O O O O Si O O Si O O O Si O O O O O O Si O Si O O O Si O Si Si O Si Si Si Si Si O Si O Si O O O O Hf O Hf O O Hf O O Hf Hf Hf O Hf Hf O Hf O O O O O O O O Hf Hf O O O Hf Hf O Hf O O O O O Hf O O Hf Hf O O O Hf O O O O O Hf O O O Hf Hf O O O O Hf Hf Hf O O O O O O O Gd Dy O Gd Dy O Dy O O O Dy O O Dy O O Dy", "tags": "11101100101010010100111100111001100011101110011100100000011110100000011022212222111112112111122221212221221222112112221111211121112221221121212111111111111111111111", "positions_angstrom": [[10.05, 8.062, 11.419], [8.361, 6.175, 12.672], [9.577, 7.469, 9.978], [8.092, 8.083, 7.705], [0.147, 2.666, 9.038], [10.347, 9.873, 17.48], [3.524, 4.917, 7.73], [3.116, 3.634, 6.786], [1.92, 10.072, 10.214], [4.098, 6.416, 5.239], [4.52, 2.982, 11.208], [0.769, 2.7, 5.809], [0.624, 0.292, 10.893], [2.774, 8.664, 6.209], [2.64, 6.227, 7.371], [6.81, 1.575, 10.084], [5.498, 5.743, 5.871], [10.404, 3.854, 10.13], [1.29, 6.825, 5.283], [4.812, 10.078, 5.803], [3.805, 8.287, 10.25], [4.534, 4.442, 10.433], [8.821, 7.718, 12.439], [4.453, 0.295, 10.697], [6.309, 0.128, 5.997], [5.06, 5.32, 7.377], [5.65, 8.047, 12.12], [4.364, 5.812, 11.335], [3.39, 4.552, 9.296], [6.863, 2.955, 7.44], [2.055, 2.389, 6.766], [4.92, 2.035, 8.743], [1.184, 0.812, 12.307], [10.346, 6.828, 7.624], [1.585, 2.335, 8.324], [8.13, 5.674, 8.718], [10.03, 9.664, 11.223], [8.002, 2.085, 13.308], [7.093, 0.796, 12.898], [6.619, 6.899, 5.815], [10.034, 3.775, 11.729], [10.376, 1.31, 9.885], [6.05, 7.018, 9.716], [3.594, 10.123, 8.238], [2.75, 7.057, 5.978], [7.471, 5.668, 11.417], [6.014, 4.417, 9.767], [9.374, 1.843, 14.193], [6.418, 1.572, 5.238], [9.166, 7.465, 5.383], [7.088, 3.063, 14.24], [3.431, 10.082, 6.631], [10.021, 4.987, 5.872], [7.791, 7.989, 6.097], [2.642, 0.963, 6.268], [6.151, 4.342, 5.263], [6.517, 0.387, 7.582], [4.957, 7.321, 10.888], [0.938, 7.573, 12.074], [3.454, 9.811, 9.808], [5.124, 1.731, 10.318], [9.66, 3.036, 7.793], [6.989, 5.689, 9.874], [9.029, 7.041, 8.544], [10.364, 6.546, 6.013], [6.956, 3.012, 5.807], [6.589, 1.735, 8.467], [8.534, 3.008, 5.41], [9.867, 3.431, 6.218], [9.746, 5.267, 12.409], [8.744, 10.214, 17.344], [7.341, 9.453, 5.544], [6.266, 7.595, 23.36], [8.658, 9.344, 21.353], [3.458, 0.594, 23.308], [0.895, 1.965, 14.018], [5.937, 2.345, 21.549], [10.075, 0.591, 21.838], [6.265, 0.595, 23.36], [3.408, 9.346, 21.351], [3.367, 6.971, 16.058], [9.557, 5.199, 17.236], [4.627, 4.293, 19.654], [4.172, 2.325, 18.768], [0.55, 2.32, 19.02], [7.409, 9.344, 22.938], [3.091, 5.018, 14.847], [7.79, 2.163, 19.395], [4.824, 7.595, 21.834], [4.743, 7.7, 19.803], [3.799, 9.405, 18.875], [2.09, 10.587, 18.712], [2.049, 7.42, 14.612], [5.937, 5.844, 21.548], [3.408, 2.346, 21.351], [1.016, 0.591, 23.364], [3.408, 5.848, 21.351], [4.48, 3.699, 16.97], [8.706, 4.096, 23.312], [9.112, 5.644, 19.025], [2.161, 5.842, 22.938], [6.265, 4.096, 23.362], [0.686, 9.343, 21.55], [7.615, 4.197, 19.413], [7.41, 5.844, 22.939], [2.161, 2.342, 22.938], [2.291, 5.91, 17.467], [7.41, 2.344, 22.939], [1.016, 4.093, 23.366], [3.456, 4.094, 23.306], [9.868, 7.607, 19.632], [2.35, 3.178, 18.759], [8.658, 2.346, 21.354], [6.064, 4.766, 18.182], [9.192, 2.467, 18.135], [3.458, 7.595, 23.31], [10.073, 7.592, 21.839], [4.824, 4.096, 21.834], [2.226, 7.969, 19.269], [10.316, 4.091, 19.783], [1.092, 10.471, 14.826], [3.356, 6.182, 19.182], [0.686, 5.843, 21.552], [0.929, 3.434, 12.488], [3.971, 0.989, 17.208], [7.968, 10.617, 18.809], [0.685, 2.343, 21.553], [5.902, 9.678, 13.215], [4.734, 6.297, 17.766], [0.462, 3.918, 15.01], [1.017, 7.592, 23.363], [2.162, 9.341, 22.937], [10.073, 4.092, 21.839], [7.312, 6.519, 18.455], [8.707, 7.595, 23.313], [8.707, 0.593, 23.311], [4.665, 0.59, 19.767], [0.617, 9.241, 19.231], [4.825, 0.596, 21.835], [2.098, 0.411, 16.52], [5.936, 9.345, 21.548], [10.336, 0.601, 19.841], [8.658, 5.847, 21.353], [0.887, 1.948, 17.06], [2.548, 2.017, 15.132], [5.148, 6.606, 15.222], [4.081, 10.046, 13.606], [8.893, 3.406, 16.036], [7.129, 7.113, 15.967], [8.116, 0.806, 16.337], [2.068, 9.227, 13.361], [5.983, 0.219, 16.498], [8.077, 8.74, 17.163], [7.105, 8.549, 19.286], [5.584, 9.272, 17.952], [3.109, 8.923, 16.812], [7.809, 6.03, 14.144], [2.204, 3.813, 16.517], [8.715, 2.86, 11.993], [6.185, 2.392, 18.289], [5.319, 4.387, 14.989], [6.946, 4.731, 16.398], [6.421, 9.156, 14.98], [1.315, 5.541, 13.696]]}, "notes_on_the_results": {"known_limit": "Where our DFT code holds a lanthanide's 4f shell in the core, it uses pslibrary's PAW files with an added f projector. That projector was set by agreement with VASP, so a repeat in VASP isn't wholly independent. "}, "run_times": ["melt and quench of 2 cells with the learned potential PET-MAD, 64 runs (164 atoms): 3,601 to 6,739 s each on 4 vCPUs (AMD EPYC).", "r²SCAN relaxation in VASP, 128 runs (164 atoms): 1,107 to 6,938 s each on 16 vCPUs (AMD EPYC, Intel Xeon).", "HSE06 single point in VASP, 4 runs (164 atoms): 1,391 to 2,169 s each on 16 vCPUs (AMD EPYC, Intel Xeon)."]}